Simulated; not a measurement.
{"formula": "ZrTe2Br5", "space_group": "C2/m", "property": "electric field gradients and quadrupole couplings", "method": {"name": "r²SCAN+rVV10", "program": "dft", "known_error": "In our tests on 74 crystals, 83 quadrupole couplings of various elements lay typically 10% from the measured ones, and within 25% four times in five, though small ones can be far off."}, "notes": ["The gradients are for atoms at rest. Vzz is the tensor's principal value of largest size. A coupling is the size of eQVzz/h, for the isotope's tabulated quadrupole moment Q (Stone, IAEA, INDC(NDS)-0833, 2021). A site's number counts its element's sites in the structure's order.", "Spin–orbit coupling is left out, which can move the gradients at and beside Te. In our tests it moved some heavy elements' by next to nothing, and Bi's in Bi₂Se₃ by over half."], "caution": "Some of these results are doubtful; see the notes after them.", "structure": {"cell": {"a": 13.268, "b": 11.34, "c": 9.547, "beta": 130.52}, "sites": [["Zr", "4g", 0, 0.1857, 0], ["Te", "4h", 0, 0.3335, 0.5], ["Te", "4i", 0.4337, 0, 0.6316], ["Br", "4i", 0.1652, 0, 0.0809], ["Br", "8j", 0.091, 0.164, 0.3385], ["Br", "8j", 0.1807, 0.3313, 0.0997]], "relaxed_in": "r²SCAN+rVV10", "starting_structure": "a calculated one from the Materials Project"}, "values": {"sites": {"Zr": {"Vzz_1e21_V_per_m2": 1.83, "asymmetry": 0.66, "isotope": "91Zr", "quadrupole_coupling_size_MHz": 7.81, "highest_NQR_line_MHz": 2.18}, "Te1": {"Vzz_1e21_V_per_m2": -55.8, "asymmetry": 0.45}, "Te2": {"Vzz_1e21_V_per_m2": -33.9, "asymmetry": 0.6}, "Br1": {"Vzz_1e21_V_per_m2": -16.6, "asymmetry": 0.31, "Vzz_axis": "at 90° to its shortest bond (to Zr)", "isotope": "79Br", "quadrupole_coupling_size_MHz": 124, "highest_NQR_line_MHz": 63.1}, "Br2": {"Vzz_1e21_V_per_m2": 14.8, "asymmetry": 0.98, "isotope": "79Br", "quadrupole_coupling_size_MHz": 110, "highest_NQR_line_MHz": 63.4}, "Br3": {"Vzz_1e21_V_per_m2": 9.6, "asymmetry": 0.45, "Vzz_axis": "towards a neighbouring Zr", "isotope": "79Br", "quadrupole_coupling_size_MHz": 71.7, "highest_NQR_line_MHz": 37.0}}}, "ground_state": {"method": "r²SCAN+rVV10", "program": "dft", "energy_above_hull_meV_per_atom": 3, "magnetic_order": "none"}, "notes_on_the_results": {"notes": ["By Löwdin's projections, Br1's p orbital along the axis of Vzz holds 1.88 electrons, and the two across it 1.75 each on average; Br2's p orbital along the axis of Vzz holds 1.70 electrons, and the two across it 1.85 each on average; Br3's p orbital along the axis of Vzz holds 1.70 electrons, and the two across it 1.82 each on average. These counts move charge from anions to cations, so they compare only between sites with like neighbours, and to about 0.03 electron. In our tests an imbalance of under 0.2 electron followed the gradient poorly.", "Where the asymmetry is near 1, Vzz's sign and axis say little.", "The remaining notes are on the crystal's structure and ground state.", "In our tests on crystals of molecules, so narrow a gap in r²SCAN+rVV10 was typically 25 to 40% narrower than HSE06's."]}, "run_times": {"this_property": ["r²SCAN+rVV10 single point with electric field gradients (16 atoms, 72 k-points): 14 s on 16 vCPUs (AMD EPYC).", "r²SCAN+rVV10 single point (16 atoms, 72 k-points): 19 s on 16 vCPUs (AMD EPYC).", "Together these used 8.8 vCPU-minutes."]}}